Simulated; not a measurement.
{"formula": "Ba3BPS7", "space_group": "Pnma", "property": "phonon spectrum", "method": {"name": "harmonic phonons by finite displacements in r²SCAN+rVV10", "program": "The DFT code for the forces and phonopy 4.13 for the interpolation, with our own scripts for the force constants and sums", "known_error": "In our tests of r²SCAN on insulators without moments, the highest optical frequency at Γ, without any longitudinal shift, was typically 1.3% from the measured one (91 crystals) and the entropy at 298 K 1.2% (62), with nine in ten within about 6 and 4%, but one soft polar mode was 30% too low."}, "notes": ["The force constants are from frozen waves at 8 distinct wavevectors, on a superlattice that is at least 13 Å across.", "The LO–TO splitting is from Born charges and ε∞ found by perturbation theory with r²SCAN.", "The sums over the modes are given whether or not the crystal survives to each temperature, and leave out anharmonicity and thermal expansion.", "An instability between the calculated wavevectors could be missed, as could a weak one to a uniform strain.", "The Debye temperature is that of a Debye spectrum with the same mean frequency, and can lie far from the usual one, which rests on the sound waves.", "The dispersion's lines are in the reciprocal axes of the conventional cell, and run from Γ up to the wave that doubles the primitive cell. A point with * is interpolated, which is least sure for the lowest branches, and can make a real mode imaginary. At ζ = 0 the longitudinal modes have their shift for that direction. Only the lowest and the highest modes are listed, and … stands for the rest.", "Wavevectors q are in the reciprocal axes of the conventional cell.", "The remaining notes are on the crystal's structure and ground state.", "The gap in r²SCAN+rVV10 is typically 20 to 30% too narrow, by our tests."], "structure": {"cell": {"a": 8.809, "b": 6.583, "c": 21.145}, "sites": [["Ba", "4c", 0.0054, 0.25, 0.1016], ["Ba", "4c", 0.4125, 0.25, 0.7753], ["Ba", "4c", 0.4891, 0.25, 0.076], ["B", "4c", 0.2599, 0.25, 0.2259], ["P", "4c", 0.2401, 0.25, 0.9433], ["S", "4c", 0.0939, 0.25, 0.8685], ["S", "4c", 0.2067, 0.25, 0.3094], ["S", "4c", 0.4655, 0.25, 0.9189], ["S", "8d", 0.213, 0.5023, 0.998], ["S", "8d", 0.2215, 0.5152, 0.6814]], "relaxed_in": "r²SCAN+rVV10", "starting_structure": "a measured one from the Crystallography Open Database"}, "values": {"has_imaginary_modes": false, "highest_frequency_cm-1": 870, "optical_frequencies_at_gamma_cm-1": [26, 30, 34, 39, 48, 49, 51, 55, 55, 55, 56, 56, 58, 59, 60, 62, 64, 66, 66, 66, 66, 68, 68, 70, 72, 72, 75, 77, 78, 85, 86, 89, 94, 95, 96, 96, 97, 99, 101, 101, 102, 102, 103, 107, 108, 111, 112, 115, 116, 117, 120, 120, 120, 122, 123, 124, 124, 127, 127, 129, 129, 133, 133, 137, 139, 140, 141, 145, 146, 148, 149, 152, 155, 155, 156, 159, 160, 161, 167, 169, 179, 201, 201, 214, 214, 218, 221, 222, 223, 253, 253, 253, 253, 266, 266, 266, 266, 267, 267, 271, 273, 290, 292, 294, 294, 308, 308, 310, 311, 429, 429, 430, 430, 454, 454, 455, 455, 468, 468, 470, 470, 550, 550, 561, 561, 561, 561, 564, 564, 574, 576, 576, 589, 831, 831, 835, 836, 836, 836, 851, 870], "frequencies_at_zone_boundary_cm-1": {"q = (0, 0, 1/2)": [15, 15, 16, 16, 33, 33, 45, 45, 47, 47, 50, 50, 54, 54, 57, 57, 60, 60, 63, 63, 64, 64, 67, 67, 69, 69, 74, 74, 74, 74, 79, 79, 85, 85, 94, 94, 95, 95, 97, 97, 99, 99, 101, 101, 102, 102, 111, 111, 113, 113, 113, 113, 120, 120, 121, 121, 122, 122, 125, 125, 129, 129, 129, 129, 133, 133, 137, 137, 143, 143, 147, 147, 147, 147, 155, 155, 159, 159, 160, 160, 164, 164, 181, 181, 201, 201, 214, 214, 219, 219, 224, 224, 253, 253, 253, 253, 266, 266, 266, 266, 267, 267, 273, 273, 292, 292, 294, 294, 308, 308, 311, 311, 429, 429, 430, 430, 454, 454, 455, 455, 468, 468, 470, 470, 550, 550, 561, 561, 561, 561, 564, 564, 576, 576, 589, 589, 831, 831, 835, 835, 836, 836, 870, 870], "q = (1/2, 0, 0)": [33, 33, 37, 37, 41, 41, 43, 43, 44, 44, 51, 51, 55, 55, 61, 61, 61, 61, 65, 65, 68, 68, 69, 69, 71, 71, 71, 71, 76, 76, 78, 78, 85, 85, 89, 89, 90, 90, 97, 97, 99, 99, 101, 101, 102, 102, 104, 104, 106, 106, 112, 112, 117, 117, 122, 122, 122, 122, 123, 123, 125, 125, 127, 127, 139, 139, 140, 140, 142, 142, 145, 145, 150, 150, 155, 155, 157, 157, 159, 159, 171, 171, 179, 179, 207, 207, 209, 209, 220, 220, 221, 221, 253, 253, 253, 253, 265, 265, 267, 267, 269, 269, 271, 271, 290, 290, 294, 294, 309, 309, 310, 310, 429, 429, 431, 431, 454, 454, 454, 454, 469, 469, 469, 469, 546, 546, 558, 558, 567, 567, 568, 568, 576, 576, 583, 583, 836, 836, 836, 836, 841, 841, 844, 844], "q = (1/2, 0, 1/2)": [34, 34, 37, 37, 38, 38, 42, 42, 47, 47, 49, 49, 59, 59, 60, 60, 62, 62, 65, 65, 67, 67, 68, 68, 70, 70, 72, 72, 77, 77, 79, 79, 82, 82, 89, 89, 94, 94, 97, 97, 98, 98, 101, 101, 102, 102, 104, 104, 106, 106, 112, 112, 117, 117, 122, 122, 122, 122, 123, 123, 126, 126, 128, 128, 138, 138, 140, 140, 142, 142, 144, 144, 152, 152, 155, 155, 158, 158, 158, 158, 172, 172, 178, 178, 207, 207, 209, 209, 220, 220, 221, 221, 253, 253, 253, 253, 265, 265, 267, 267, 269, 269, 271, 271, 290, 290, 294, 294, 309, 309, 310, 310, 429, 429, 431, 431, 454, 454, 454, 454, 469, 469, 469, 469, 547, 547, 558, 558, 567, 567, 567, 567, 577, 577, 583, 583, 836, 836, 836, 836, 842, 842, 844, 844], "q = (0, 1/2, 1/2)": [41, 41, 45, 45, 49, 49, 53, 53, 54, 54, 58, 58, 61, 61, 67, 67, 68, 68, 68, 68, 69, 69, 73, 73, 76, 76, 80, 80, 85, 85, 90, 90, 91, 91, 94, 94, 95, 95, 100, 100, 104, 104, 108, 108, 109, 109, 111, 111, 115, 115, 117, 117, 119, 119, 123, 123, 128, 128, 133, 133, 134, 134, 138, 138, 142, 142, 143, 143, 146, 146, 148, 148, 152, 152, 152, 152, 158, 158, 160, 160, 177, 177, 180, 180, 212, 212, 212, 212, 218, 218, 218, 218, 257, 257, 258, 258, 264, 264, 265, 265, 276, 276, 277, 277, 287, 287, 288, 288, 302, 302, 305, 305, 425, 425, 425, 425, 450, 450, 451, 451, 466, 466, 467, 467, 546, 546, 546, 546, 565, 565, 566, 566, 579, 579, 579, 579, 821, 821, 836, 836, 843, 843, 854, 854], "q = (0, 1/2, 0)": [42, 42, 44, 44, 51, 51, 53, 53, 53, 53, 58, 58, 62, 62, 65, 65, 67, 67, 68, 68, 72, 72, 74, 74, 75, 75, 77, 77, 84, 84, 91, 91, 93, 93, 96, 96, 96, 96, 102, 102, 102, 102, 105, 105, 108, 108, 111, 111, 115, 115, 117, 117, 118, 118, 123, 123, 129, 129, 133, 133, 135, 135, 138, 138, 142, 142, 144, 144, 144, 144, 149, 149, 152, 152, 153, 153, 157, 157, 161, 161, 177, 177, 180, 180, 212, 212, 212, 212, 218, 218, 218, 218, 257, 257, 258, 258, 264, 264, 265, 265, 276, 276, 277, 277, 287, 287, 288, 288, 302, 302, 305, 305, 425, 425, 425, 425, 450, 450, 451, 451, 466, 466, 467, 467, 546, 546, 546, 546, 565, 565, 566, 566, 578, 578, 579, 579, 821, 821, 835, 835, 843, 843, 854, 854], "q = (1/2, 1/2, 1/2)": [48, 48, 48, 48, 58, 58, 58, 58, 59, 59, 59, 59, 66, 66, 66, 66, 69, 69, 69, 69, 71, 71, 71, 71, 78, 78, 78, 78, 85, 85, 85, 85, 87, 87, 87, 87, 96, 96, 96, 96, 102, 102, 102, 102, 110, 110, 110, 110, 114, 114, 114, 114, 125, 125, 125, 125, 131, 131, 131, 131, 138, 138, 138, 138, 141, 141, 141, 141, 148, 148, 148, 148, 150, 150, 150, 150, 159, 159, 159, 159, 178, 178, 178, 178, 213, 213, 213, 213, 218, 218, 218, 218, 257, 257, 257, 257, 265, 265, 265, 265, 277, 277, 277, 277, 287, 287, 287, 287, 303, 303, 303, 303, 425, 425, 425, 425, 451, 451, 451, 451, 466, 466, 466, 466, 544, 544, 544, 544, 565, 565, 565, 565, 580, 580, 580, 580, 828, 828, 828, 828, 847, 847, 847, 847], "q = (1/2, 1/2, 0)": [48, 48, 48, 48, 57, 57, 57, 57, 60, 60, 60, 60, 64, 64, 64, 64, 68, 68, 68, 68, 74, 74, 74, 74, 78, 78, 78, 78, 84, 84, 84, 84, 87, 87, 87, 87, 96, 96, 96, 96, 102, 102, 102, 102, 110, 110, 110, 110, 114, 114, 114, 114, 125, 125, 125, 125, 131, 131, 131, 131, 138, 138, 138, 138, 141, 141, 141, 141, 148, 148, 148, 148, 150, 150, 150, 150, 159, 159, 159, 159, 178, 178, 178, 178, 213, 213, 213, 213, 218, 218, 218, 218, 257, 257, 257, 257, 265, 265, 265, 265, 277, 277, 277, 277, 287, 287, 287, 287, 303, 303, 303, 303, 425, 425, 425, 425, 451, 451, 451, 451, 466, 466, 466, 466, 544, 544, 544, 544, 565, 565, 565, 565, 580, 580, 580, 580, 828, 828, 828, 828, 847, 847, 847, 847]}, "dispersion_cm-1": {"(ζ, 0, 0)": {"ζ = 0": [0, 0, 0, 26, 30, 34, 39, 48, 49, 51, 55, 55, 56, 56, 56, 58, 59, 60, 62, "…", 836, 836, 836, 851, 870], "ζ = 1/4*": [18, 19, 34, 36, 37, 37, 38, 44, 47, 48, 51, 52, 54, 54, 59, "…", 835, 836, 836, 836, 836, 848, 859], "ζ = 1/2": [33, 33, 37, 37, 41, 41, 43, 43, 44, 44, 51, 51, 55, 55, 61, 61, 61, 61, 65, 65, 68, 68, 69, 69, 71, 71, 71, 71, 76, 76, "…", 583, 583, 836, 836, 836, 836, 841, 841, 844, 844]}, "(0, ζ, 0)": {"ζ = 0": [0, 0, 0, 26, 30, 34, 39, 48, 49, 51, 55, 55, 55, 56, 56, 59, 60, 62, 64, "…", 836, 836, 851, 851, 870], "ζ = 1/4*": [25, 27, 32, 41, 42, 46, 50, 50, 54, 54, 54, 58, 60, 62, 63, "…", 839, 843, 846, 852, 853], "ζ = 1/2": [42, 42, 44, 44, 51, 51, 53, 53, 53, 53, 58, 58, 61, 61, 65, 65, 67, 67, 68, 68, 72, 72, 74, 74, 75, 75, 77, 77, 84, 84, "…", 579, 579, 821, 821, 835, 835, 843, 843, 854, 854]}, "(0, 0, ζ)": {"ζ = 0": [0, 0, 0, 26, 30, 34, 39, 48, 49, 51, 55, 55, 55, 56, 56, 58, 59, 60, 62, "…", 836, 836, 836, 870, 870], "ζ = 1/4*": [8, 8, 17, 22, 24, 39, 42, 48, 48, 49, 51, 52, 55, 55, 56, "…", 836, 836, 836, 870, 870], "ζ = 1/2": [15, 15, 16, 16, 33, 33, 45, 45, 47, 47, 50, 50, 54, 54, 57, 57, 60, 60, 63, 63, 64, 64, 67, 67, 69, 69, 74, 74, 74, 74, "…", 589, 589, 831, 831, 835, 835, 836, 836, 870, 870]}}, "density_of_states": {"bin_width_cm-1": 50, "percent_of_modes": [5, 24, 23, 7, 6, 11, 3, 0, 3, 6, 2, 7, 0, 0, 0, 0, 5, 1]}, "mean_frequency_cm-1": 241, "mean_frequency_by_element_cm-1": {"Ba": 81, "B": 629, "P": 416, "S": 230}, "debye_temperature_of_the_mean_frequency_K": 463, "widest_gap_cm-1": 231, "branch_groups": [{"branches": 84, "range_cm-1": [0, 183], "kinetic_energy_percent": {"S": 53, "Ba": 42}}, {"branches": 8, "range_cm-1": [201, 224], "kinetic_energy_percent": {"S": 96}}, {"branches": 12, "range_cm-1": [253, 277], "kinetic_energy_percent": {"S": 88}}, {"branches": 4, "range_cm-1": [287, 294], "kinetic_energy_percent": {"S": 88, "P": 11}}, {"branches": 4, "range_cm-1": [302, 311], "kinetic_energy_percent": {"S": 95}}, {"branches": 4, "range_cm-1": [425, 431], "kinetic_energy_percent": {"S": 100}}, {"branches": 4, "range_cm-1": [450, 455], "kinetic_energy_percent": {"S": 70, "B": 30}}, {"branches": 4, "range_cm-1": [466, 470], "kinetic_energy_percent": {"B": 60, "S": 40}}, {"branches": 12, "range_cm-1": [543, 590], "kinetic_energy_percent": {"P": 62, "S": 38}}, {"branches": 8, "range_cm-1": [821, 870], "kinetic_energy_percent": {"B": 84, "S": 16}}], "zero_point_energy_meV_per_atom": 44.9, "vibrational_free_energy_meV_per_atom": {"50 K": 44, "100 K": 40, "200 K": 21, "298 K": -8, "600 K": -134, "1000 K": -360}, "vibrational_entropy_J_per_K_mol_atoms": {"50 K": 4.6, "100 K": 12.1, "200 K": 23.7, "298 K": 31.8, "600 K": 47.7, "1000 K": 60.1}, "isochoric_heat_capacity_J_per_K_mol_atoms": {"50 K": 7.8, "100 K": 13.9, "200 K": 19.1, "298 K": 21.5, "600 K": 23.8, "1000 K": 24.5}, "isochoric_specific_heat_at_298_K_J_per_g_K": 0.38, "mean_on_site_force_constant_N_per_m": {"Ba": 64, "B": 294, "P": 388, "S": 145}, "rms_displacement_along_one_axis_at_298_K_Å": {"Ba": 0.116, "B": 0.108, "P": 0.1, "S": 0.124}, "rms_displacement_along_one_axis_at_0_K_Å": {"Ba": 0.042, "B": 0.062, "P": 0.048, "S": 0.059}, "rms_displacement_by_axis_at_298_K_Å": {"Ba": {"a": 0.114, "b": 0.124, "c": 0.11}, "B": {"a": 0.107, "b": 0.111, "c": 0.106}, "P": {"a": 0.101, "b": 0.096, "c": 0.102}, "S": {"a": 0.13, "b": 0.121, "c": 0.121}}}, "ground_state": {"method": "r²SCAN+rVV10", "program": "dft", "energy_above_hull_meV_per_atom": 0, "magnetic_order": "none"}, "notes_on_the_results": {"notes": ["The optical frequencies at Γ are without the shift of the longitudinal modes, which takes none above the highest.", "The zone's boundary is listed only where a wave doubles the cell. The softest mode there has 60% of its kinetic energy on Ba and 34% on S, and moves the atoms mostly along a."]}, "run_times": {"this_property": ["r²SCAN+rVV10 single point, 184 runs: from 19 s (48 atoms, 32 k-points) to 2.4 min (96 atoms, 16 k-points) on 16 vCPUs, summing to 3.7 h.", "r²SCAN DFPT permittivity and Born charges with their ground state (48 atoms, 12 k-points, further k-points of its own for the field's response): 2.6 min on 16 vCPUs (AMD EPYC).", "phonopy, phonon spectrum and thermal properties from given force constants (48 atoms): 9 s on 4 vCPUs (AMD EPYC).", "phonopy, phonon density of states from given force constants (48 atoms): 3 s on 4 vCPUs (AMD EPYC).", "phonopy, phonon dispersion from given force constants (48 atoms): 3 s on 4 vCPUs (AMD EPYC).", "Together these used 60 vCPU-hours."]}}